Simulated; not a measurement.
{"step": "Al(CH3)Cl2* → AlCl2* + CH3*", "face": "Al₃Sc(111)", "about": "Part of a network of reactions for the thermal atomic layer deposition of Al3Sc on itself. The slab was cut from the crystal at rev-vdW-DF2's lattice (a = 4.094 Å), and is 7.3 Å thick, with its lowest 50% of atoms held and Al and Sc outermost. In rev-vdW-DF2 it had the lowest surface energy of 9 endings of 5 low-index faces that aren't polar, each in its smallest cell, at chemical potentials midway between those of the film's equilibria with its two neighbouring solids. In rev-vdW-DF2's tests of this slab with Cl, CO and an adatom, a finer k-mesh than the energies' moved an energy of adsorption by up to 0.03 eV (2.3%), a wider cell (where the site was the same) by 0.04 eV (2.8%), and more held layers by 0.11 eV (7.6%), where the percentages are of those energies' mean size.", "method": "Plane-wave PAW DFT in our DFT code. rev-vdW-DF2 made the structures and vibrations, from starts that learned potentials proposed, and r²SCAN+rVV10, optB88-vdW and RPBE are single points on those structures. optB88-vdW is close kin to rev-vdW-DF2, so their agreement shows little, and RPBE has no dispersion, so it binds large fragments too weakly. A star marks what is adsorbed. Each fragment is alone in its cell on a clean face, where a film that grows is crowded and rough. Energies are electronic, with no zero-point energy unless they say so. The slab is Al48Sc16, with its lowest 32 atoms held, in a cell of 1.16 nm² by 25 Å, with a dipole correction. Its k-mesh is 2×2 shifted for structures and 3×3 shifted for energies, which are extrapolated from a Gaussian smearing of 0.2 eV. Each energy had a search for lower electronic states. rev-vdW-DF2's also tested for a magnet, and the other methods have spin only where it found one. Wavenumbers are with the slab held still, so by the reduced mass the stretch of a bond to one of its atoms is too low, by up to about half where that atom is much the lighter. Reactants and products are each at their lowest found, and apart, from runs that aren't among those timed here. Free molecules and solids were relaxed in rev-vdW-DF2 too, in cells and meshes of their own, and each method has one cutoff for them and the slab. Atoms count as bonded within 1.22 times the sum of their covalent radii plus 0.1 Å, and hollows of different stacking aren't told apart.", "search": "The learned potential PET-MAD began 18 scans and 40 guesses with the bonds half made, and refined the lowest, which it also tried at 24 other places. Another learned potential climbed from 32 copies of the lowest tops. DFT tried 3 of the lowest paths, and a lower one may exist. Moves between sites and conformers are taken to be faster than the step. One calculator jumped between all these structures, which is the likely cause of any warning on its trajectory's energy.", "known_errors": ["Against 15 barriers of small molecules on Ru, Rh, Ir and NiAl, derived from measurements (three are those of functionals that match molecular beams, one of them RPBE), the mean absolute error was 0.41 eV (46% of the mean size) in rev-vdW-DF2, 0.50 (55%) in r²SCAN+rVV10, 0.35 (39%) in optB88-vdW and 0.16 (18%) in RPBE. On average rev-vdW-DF2 put the 7 from the gas 0.56 eV (77%) too low, the 5 splittings on the surface 0.29 eV (31%) too low and the 3 recombinations 0.28 eV (22%) too high. In rev-vdW-DF2, 29 differences between them of over 0.2 eV (0.87 on average) were 58% off, and 86% had the right sign. So rev-vdW-DF2 missed our pass mark (0.2 eV and 25%, with differences under 50% off and 85% right in sign). RPBE met it. Trends between faces are barely tested. No measured case had a halogen, a precursor or a large ligand, or was on Mo or a silicide.", "In all 26 whole reactions that were checked against tabulated enthalpies (of metal halides, carbonyls and RuO₄), all four methods put the way from the gaseous precursor to the film too far uphill, by a mean 1.6 to 1.9 eV a molecule (47% to 57% of the mean size). Their spread doesn't show this error, and how it's shared among the steps is unknown.", "A random 162 steps were searched again on PET-MAD alone, about three times as hard and from another seed. In rev-vdW-DF2 its top was over 0.1 eV lower (about 14% of a typical barrier) in 24, and that much higher in 11. Only 10 of the lower ones were converged saddles that lead to the products, and those were at most 0.5 eV lower.", "As a test of the program alone, VASP made r²SCAN+rVV10 single points on the same structures for 1099 steps of smaller fragments without spin. Its barriers differed from our DFT code's by a mean 0.004 eV (0.6% of their mean size), and by at most 0.03."], "outcome": "The top is a saddle that was converged on DFT's forces, with a negative curvature along its mode. DFT relaxations from its two sides gave the structures before and after it. Those could stop at 0.05 eV/Å, so either may be a shelf and no true minimum.", "top_above_the_reactants_eV": {"rev-vdW-DF2": 0.79, "r²SCAN+rVV10": 0.73, "optB88-vdW": 0.82, "RPBE": 0.82, "range": "0.09 eV, 11% of their mean size (0.09 eV without RPBE)"}, "top_above_the_free_molecule_eV": {"rev-vdW-DF2": -0.91, "r²SCAN+rVV10": -1.02, "optB88-vdW": -0.91, "RPBE": 0.04, "range": "1.06 eV, 147% of their mean size (0.11 eV without RPBE)", "signs": "differ, but only by RPBE's"}, "reaction_energy_eV": {"rev-vdW-DF2": 0.22, "r²SCAN+rVV10": 0.16, "optB88-vdW": 0.25, "RPBE": 0.21, "range": "0.09 eV, 43% of their mean size (0.09 eV without RPBE)", "signs": "agree"}, "rates": {"about": "By transition-state theory, at kT/h over the highest in free energy of the top and the two sides, with no tunnelling, diffusion or count of equivalent paths. Where two fragments meet, a constant is per site, and is to be multiplied by both coverages. The adsorbate's atoms vibrate harmonically on a rigid slab, with imaginary modes and those under 50 cm⁻¹ raised to that, which understates the entropy of what is loosely bound.", "°C": [200, 300, 400], "forward": {"rev-vdW-DF2_zero_point_change_to_the_top_eV": -0.03, "rev-vdW-DF2_prefactor_over_the_top_at_300_°C_per_s": "8.0e+11", "log10_rate_constant_per_s": {"rev-vdW-DF2": [3.8, 5.2, 6.2], "r²SCAN+rVV10": [4.4, 5.7, 6.6], "optB88-vdW": [3.5, 4.9, 6.0], "RPBE": [3.4, 4.9, 5.9], "range": [1.0, 0.8, 0.7], "range_without_RPBE": [0.9, 0.8, 0.6]}}, "backward": {"rev-vdW-DF2_zero_point_change_to_the_top_eV": -0.02, "rev-vdW-DF2_prefactor_over_the_top_at_300_°C_per_s": "2.7e+12", "log10_rate_constant_per_s": {"rev-vdW-DF2": [6.7, 7.7, 8.4], "r²SCAN+rVV10": [6.5, 7.5, 8.3], "optB88-vdW": [6.6, 7.6, 8.4], "RPBE": [6.1, 7.2, 8.0], "range": [0.6, 0.5, 0.4], "range_without_RPBE": [0.2, 0.2, 0.1]}}, "from_the_gas": {"about": "Of an ideal gas that is trapped at every collision, and then either leaves or takes this step, on 15 sites a nm².", "collisions_per_site_and_s_at_10_Pa": [7600.0, 6900.0, 6400.0], "log10_chance_per_collision": {"rev-vdW-DF2": [0.0, 0.0, 0.0], "r²SCAN+rVV10": [0.0, 0.0, 0.0], "optB88-vdW": [0.0, 0.0, 0.0], "RPBE": [-5.6, -5.4, -5.2], "range": [5.6, 5.4, 5.2], "range_without_RPBE": [0.0, 0.0, 0.0]}}}, "in_rev-vdW-DF2": {"apart": {"Al(CH3)Cl2*": "Al to 2 Al and 1 Sc; Cl to 1 Sc; Cl to 1 Al and 1 Sc", "AlCl2*": "Al to 2 Al and 1 Sc; Cl to 1 Sc", "CH3*": "C to 1 Al and 1 Sc; H to 1 Sc"}, "along_the_path": {"before": {"eV_against_the_top_on_the_structures_mesh": -0.73, "parting_Al1–C2_Å": 1.96, "bonded": "Al to 1 Al and 1 Sc; Cl to 1 Sc; Cl to 1 Al"}, "top": {"eV_against_the_top_on_the_structures_mesh": 0.0, "parting_Al1–C2_Å": 2.42, "bonded": "Al to 2 Al and 1 Sc; C to 1 Al; Cl to 1 Sc"}, "after": {"eV_against_the_top_on_the_structures_mesh": -0.53, "parting_Al1–C2_Å": 4.47, "bonded": "Al to 2 Al and 1 Sc; C to 1 Al and 1 Sc; H to 1 Sc; Cl to 1 Sc"}}, "at_the_top": {"bonds_to_the_slab_Å": {"Al1–Al(s)": [2.57, 2.77], "Al1–Sc(s)": [3.03], "C2–Al(s)": [2.19], "Cl6–Sc(s)": [2.69]}, "own_bonds_Å": {"Al1–C2": 2.42, "C2–H3": 1.11, "C2–H4": 1.12, "C2–H5": 1.1, "Al1–Cl6": 2.23, "Al1–Cl7": 2.13}, "bader_charge_e": -1.24, "bader_charges_e": {"Al1": 1.19, "C2": -0.8, "H3": 0.01, "H4": -0.05, "H5": 0.04, "Cl6": -0.82, "Cl7": -0.81}, "work_function_eV": {"clean": 4.43, "with_it": 4.74}, "d_band_centre_of_the_bonded_atoms_when_clean_eV": 1.95, "largest_move_of_a_slab_atom_Å": 0.17, "wavenumbers_cm-1": "156i 46 62 73 85 133 151 179 183 218 340 376 496 606 631 1234 1349 1400 2767 2825 2974", "structure_Å": "Al1 0.00 0.00 2.08; C2 -2.06 -1.28 2.03; H3 -1.96 -0.50 2.82; H4 -3.18 -1.30 1.99; H5 -1.76 -2.24 2.48; Cl6 1.49 -1.55 2.65; Cl7 -0.32 1.26 3.77; Sc(s) 1.70 -1.35 -0.02; Al(s) -1.21 -1.41 0.02; Al(s) 0.29 1.22 -0.16"}}, "notes": ["No barrier was sought between the gas and its adsorbed state."], "run_times": ["a search for a fragment's poses with the learned potential PET-MAD (71 atoms): 343 s on 16 vCPUs (AMD EPYC).", "a search for a step's saddles with the learned potential PET-MAD (71 atoms): 493 s on 16 vCPUs (AMD EPYC).", "rev-vdW-DF2 search for a saddle and its ends in our DFT code, with the learned potential PET-MAD choosing the steps, 2 runs (71 atoms): 443 to 517 s each on 16 vCPUs (AMD EPYC).", "rev-vdW-DF2 relaxation of a slab in our DFT code (64 atoms): 17 s on 16 vCPUs (AMD EPYC).", "rev-vdW-DF2 single point on a slab in our DFT code, with a search for lower electronic states, 3 runs (64 to 71 atoms): 14 to 177 s each on 16 vCPUs (AMD EPYC).", "r²SCAN+rVV10 single point on a slab in our DFT code, with a search for lower electronic states, 2 runs (64 to 71 atoms): 59 to 130 s each on 16 vCPUs (AMD EPYC).", "optB88-vdW single point on a slab in our DFT code, with a search for lower electronic states, 2 runs (64 to 71 atoms): 23 to 47 s each on 16 vCPUs (AMD EPYC).", "RPBE single point on a slab in our DFT code, with a search for lower electronic states, 2 runs (64 to 71 atoms): 12 to 28 s each on 16 vCPUs (AMD EPYC).", "searches for saddles and their ends with a learned potential, and not DFT (71 atoms): 27 s on one shared H100.", "rev-vdW-DF2 force constants of an adsorbate by finite differences in our DFT code, 2 runs (71 atoms): 178 to 390 s each on 16 vCPUs (AMD EPYC)."]}